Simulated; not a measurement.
{"material": "amorphous SiO₂/largely crystalline HfO₂ with an oxide layer of 50% Gd and 50% Ge", "family": "dipole layers between amorphous silica and largely crystalline hafnia", "design": {"dopant": "Ge", "codopant": "Gd", "share": 50}, "added_cations_1e14_per_cm2": {"Gd": 3.63, "Ge": 3.63}, "method": "Learned potentials made this structure. NEP89 quenched the two films, and PET-MAD relaxed them, and then, with every mass set to 25 u, melted the middle of the stack at 5000 K, held it at 3200 K for 4.5 ps, cooled it to 1400 K in 9 ps and then to 100 K, and relaxed it. r²SCAN in VASP at 420 eV (PAW, Γ point, dipole correction) then relaxed it for up to 12 steps, towards 0.12 eV/Å. Atoms tagged 0 stayed where the potentials put them, and those tagged 2 moved as one body. A threshold shift is the vacuum step of a blank, which is the same stack with a layer of HfO₂, less this stack's. The learned potential is poor for open 4f shells, so it melted Y in place of Gd, and only the DFT relaxation tells the two apart. There Gd is trivalent, with its 4f electrons held in the core, so their levels are left out of the gap. Our DFT code has no PAW file of Eu, Gd or Yb with 4f in the core, so VASP calculated these cells. The undoped ones are our DFT code's.", "check_against_measurements": "This method missed its check: for six elements, differences between mean shifts were 0.32 V off, where 0.25 was allowed and predicting no change gives 0.44. That supports a large change's direction, and not its size. The other quantities are unchecked. Measured with Gd alone, in other stacks: about −0.35 V from a cap of unknown dose, though +0.11 V without the gate's silicon overlayer (Caraveo-Frescas et al., Applied Physics Letters, 2012). No measured shift was compared for Ge.", "limits": "There is no silicon channel, gate metal or fixed charge, and the layer was put at the interface by hand. The potentials have no explicit long-range electrostatics. PET-MAD's energies favour large dipoles more than r²SCAN's do, so it probably exaggerates differences between layers. The slab's free faces can set its gap. The melt's height is fixed by an assumed volume for each oxide, which the added thickness mostly repeats.", "note": "This is one small glass. Its step scatters from glass to glass by 0.6 to 1.2 V, depending on the layer, so only the mean of many is a prediction. A state's shares are of its weight inside VASP's PAW spheres, and another division would give other shares.", "zero_of_the_shifts": "The blank only adds HfO₂ to HfO₂, which should shift nothing, yet its vacuum step lies 0.26 ± 0.05 V from that of the stack with no layer, for an unknown cause. So the zero of these shifts is unsure by about that much, and those from the blank were mostly more negative than the measured ones.", "threshold_shift_of_all_cells_V": {"mean": -0.28, "standard_error": 0.069, "cells": 125, "mean_from_the_stack_with_no_layer": -0.024}, "r2SCAN": {"vacuum_step_hafnia_less_silica_eV": -1.783, "slab_gap_eV": 3.875, "highest_filled_state_shares": {"O": 0.95, "Si": 0.02, "Hf": 0.0, "Ge": 0.0, "Gd": 0.02}, "lowest_empty_state_shares": {"O": 0.14, "Si": 0.0, "Hf": 0.86, "Ge": 0.0, "Gd": 0.0}, "threshold_shift_V": 0.165, "largest_force_left_eV_per_angstrom": 0.114, "dopants": {"Gd": {"effective_coordination_number": 5.15, "oxygen_bond_angstrom": 2.28, "share_of_its_oxygens_on_Si": 0.37, "share_of_its_oxygens_on_Hf": 0.63}, "Ge": {"effective_coordination_number": 4.34, "oxygen_bond_angstrom": 1.786, "share_of_its_oxygens_on_Si": 0.39, "share_of_its_oxygens_on_Hf": 0.56}}, "Si_O_Si_bridges": 41, "oxygens_on_one_Si": 13, "O_O_bonds": 0}, "structure_from_the_learned_potentials": {"cell_angstrom": [10.5, 10.5, 29.0], "elements": "O O O O Si O Si O O O O O Si O O Si Si Si O Si Si O O O Si O Si O O Si O O O Si O O O O O Si Si O O Si O O O O O Si Si O O O O O O Si Si O Si O O O Si Si O O Si O O Si O O Hf Hf O O O O O O O O O Hf Hf O Hf O Hf Hf Hf Hf O O Hf O Hf O O O O O O O O Hf Hf O Hf Hf Hf O O O Hf O O O O O O Hf O Hf O O O O O O Hf Hf O O O Hf O O O O Hf Hf O O Ge O Gd O O O Ge Ge O Gd O O O Ge Gd Gd O O O O", "tags": "1011000011011110101110010000111011011111000100010111010000001110010100101121121211222112121112222122121112122222112222212112111112122121111222121111111111111111111111", "positions_angstrom": [[3.449, 0.815, 13.428], [8.443, 6.073, 7.779], [7.876, 5.81, 12.475], [5.467, 10.429, 12.021], [9.724, 2.888, 8.261], [2.887, 0.908, 7.965], [4.263, 3.494, 6.933], [10.034, 6.24, 5.769], [0.448, 8.742, 10.308], [9.61, 0.973, 12.028], [4.219, 4.968, 6.266], [9.718, 6.492, 10.225], [3.687, 1.722, 9.19], [4.396, 6.526, 10.556], [0.527, 6.981, 12.485], [7.697, 0.242, 5.79], [2.935, 1.975, 12.312], [8.454, 5.959, 6.146], [6.127, 3.954, 11.842], [0.257, 6.242, 13.987], [4.627, 7.186, 12.052], [3.634, 6.554, 8.128], [2.22, 6.694, 5.963], [1.7, 6.328, 14.718], [1.938, 1.7, 6.879], [7.77, 4.581, 5.556], [6.352, 8.117, 6.05], [4.83, 7.526, 5.906], [7.618, 4.997, 9.957], [6.093, 0.404, 10.62], [8.746, 3.424, 11.702], [3.028, 2.708, 6.177], [8.91, 8.786, 8.836], [8.955, 5.53, 9.197], [8.655, 2.882, 7.073], [9.339, 1.931, 9.522], [4.731, 6.01, 13.237], [9.958, 7.478, 14.727], [3.008, 1.786, 10.694], [8.77, 1.934, 11.042], [7.491, 9.409, 8.433], [9.236, 10.458, 5.347], [0.541, 7.594, 7.864], [0.198, 1.087, 13.214], [6.641, 9.567, 5.318], [3.904, 3.24, 8.525], [10.012, 4.357, 8.895], [6.764, 9.675, 9.828], [6.643, 8.289, 7.633], [3.902, 7.501, 9.376], [7.594, 4.542, 11.513], [0.892, 10.22, 13.669], [7.672, 0.173, 7.424], [8.785, 8.222, 11.995], [0.144, 10.117, 7.632], [0.609, 8.67, 5.463], [5.844, 3.1, 6.762], [0.024, 8.908, 8.712], [0.727, 7.261, 6.264], [7.322, 1.73, 5.238], [7.552, 7.391, 12.652], [10.025, 4.82, 14.063], [3.694, 9.002, 9.395], [1.306, 0.767, 5.706], [0.179, 10.134, 6.001], [10.135, 7.648, 11.262], [0.671, 2.4, 7.679], [6.148, 7.774, 11.981], [3.73, 6.478, 6.53], [7.495, 7.1, 5.504], [5.129, 1.098, 9.524], [7.357, 3.101, 6.144], [4.828, 5.5, 20.1], [10.186, 3.253, 17.93], [7.291, 7.25, 23.334], [0.93, 3.526, 19.627], [10.097, 1.986, 20.125], [8.439, 2.0, 23.762], [4.662, 0.303, 18.174], [8.765, 3.752, 21.949], [8.037, 3.515, 19.082], [6.03, 0.991, 14.674], [3.188, 5.496, 23.759], [0.791, 3.747, 21.756], [0.752, 9.0, 23.714], [0.957, 0.395, 19.535], [5.937, 2.493, 15.972], [8.44, 8.998, 23.762], [6.142, 3.981, 19.612], [6.039, 3.752, 21.749], [2.08, 5.297, 16.657], [3.633, 2.149, 18.333], [0.725, 7.439, 19.535], [7.291, 3.75, 23.335], [3.194, 9.004, 23.758], [5.998, 9.002, 23.703], [4.63, 9.002, 22.228], [7.323, 7.612, 14.264], [9.882, 9.001, 22.24], [3.194, 2.001, 23.758], [9.545, 7.388, 18.388], [3.51, 3.75, 21.941], [3.96, 2.059, 16.256], [1.924, 9.107, 19.477], [7.581, 0.786, 18.709], [3.515, 7.251, 21.949], [5.456, 3.312, 17.867], [4.63, 2.002, 22.228], [7.294, 0.249, 23.335], [0.75, 2.002, 23.716], [9.882, 2.001, 22.241], [2.044, 3.749, 23.339], [5.914, 0.102, 19.652], [10.022, 9.183, 20.077], [8.763, 7.253, 21.944], [5.994, 5.501, 23.706], [2.044, 7.25, 23.339], [6.041, 7.249, 21.747], [0.793, 7.253, 21.755], [5.056, 2.075, 20.071], [3.514, 0.253, 21.942], [10.377, 5.402, 19.882], [4.703, 8.96, 20.136], [2.048, 0.25, 23.34], [2.08, 0.856, 17.808], [5.789, 7.26, 19.516], [1.935, 6.852, 18.075], [8.114, 2.597, 16.551], [2.228, 1.987, 19.995], [0.746, 5.505, 23.707], [2.436, 9.479, 15.918], [8.436, 5.503, 23.758], [4.628, 5.5, 22.23], [10.047, 3.544, 15.627], [5.998, 2.003, 23.702], [7.135, 8.868, 19.473], [10.339, 5.367, 16.7], [8.968, 5.377, 18.193], [7.735, 6.167, 16.5], [8.767, 0.25, 21.949], [0.792, 0.249, 21.759], [6.042, 0.25, 21.749], [8.732, 9.363, 18.413], [9.878, 5.504, 22.234], [10.217, 1.773, 14.619], [5.827, 4.001, 14.705], [8.499, 7.498, 15.64], [3.644, 3.36, 12.786], [2.2, 8.514, 14.02], [2.434, 3.964, 18.326], [1.378, 2.109, 12.693], [4.731, 8.902, 14.54], [5.032, 10.418, 13.723], [5.053, 4.271, 13.166], [1.488, 3.439, 15.803], [2.027, 1.116, 15.58], [5.123, 7.669, 17.684], [9.933, 0.518, 18.044], [7.251, 1.458, 10.981], [8.799, 2.063, 18.227], [3.307, 9.015, 17.793], [5.461, 6.884, 15.633], [8.279, 8.956, 16.524], [3.876, 5.665, 16.123], [7.2, 5.827, 19.192], [3.422, 8.147, 12.327]]}, "structure_after_r2SCAN": {"cell_angstrom": [10.5, 10.5, 29.0], "elements": "O O O O Si O Si O O O O O Si O O Si Si Si O Si Si O O O Si O Si O O Si O O O Si O O O O O Si Si O O Si O O O O O Si Si O O O O O O Si Si O Si O O O Si Si O O Si O O Si O O Hf Hf O O O O O O O O O Hf Hf O Hf O Hf Hf Hf Hf O O Hf O Hf O O O O O O O O Hf Hf O Hf Hf Hf O O O Hf O O O O O O Hf O Hf O O O O O O Hf Hf O O O Hf O O O O Hf Hf O O Ge O Gd O O O Ge Ge O Gd O O O Ge Gd Gd O O O O", "tags": "1011000011011110101110010000111011011111000100010111010000001110010100101121121211222112121112222122121112122222112222212112111112122121111222121111111111111111111111", "positions_angstrom": [[3.372, 1.031, 13.335], [8.443, 6.073, 7.779], [7.76, 5.989, 12.447], [5.506, 10.556, 12.027], [9.724, 2.888, 8.261], [2.887, 0.908, 7.965], [4.263, 3.494, 6.933], [10.034, 6.24, 5.769], [0.461, 8.832, 10.28], [9.453, 1.148, 12.049], [4.219, 4.968, 6.266], [9.768, 6.527, 10.202], [3.654, 1.741, 9.175], [4.151, 6.616, 10.591], [0.498, 7.221, 12.432], [7.697, 0.242, 5.79], [2.843, 2.188, 12.236], [8.454, 5.959, 6.146], [6.0, 4.174, 11.765], [0.175, 6.577, 13.936], [4.504, 7.399, 11.994], [3.634, 6.554, 8.128], [2.22, 6.694, 5.963], [1.618, 6.69, 14.66], [1.938, 1.7, 6.879], [7.77, 4.581, 5.556], [6.352, 8.117, 6.05], [4.83, 7.526, 5.906], [7.598, 5.127, 9.93], [6.076, 0.479, 10.587], [8.628, 3.574, 11.694], [3.028, 2.708, 6.177], [8.907, 8.764, 8.821], [8.98, 5.56, 9.191], [8.655, 2.882, 7.073], [9.312, 1.983, 9.541], [4.59, 6.257, 13.203], [9.889, 7.865, 14.599], [2.953, 1.902, 10.651], [8.656, 2.089, 11.019], [7.491, 9.409, 8.433], [9.236, 10.458, 5.347], [0.541, 7.594, 7.864], [0.068, 1.381, 13.176], [6.641, 9.567, 5.318], [3.904, 3.24, 8.525], [10.012, 4.357, 8.895], [6.806, 9.758, 9.834], [6.643, 8.289, 7.633], [3.786, 7.552, 9.342], [7.495, 4.712, 11.488], [0.758, 10.536, 13.657], [7.672, 0.173, 7.424], [8.706, 8.348, 11.808], [0.144, 10.117, 7.632], [0.609, 8.67, 5.463], [5.844, 3.1, 6.762], [0.024, 8.908, 8.712], [0.727, 7.261, 6.264], [7.322, 1.73, 5.238], [7.454, 7.584, 12.497], [9.92, 5.173, 13.971], [3.627, 9.057, 9.291], [1.306, 0.767, 5.706], [0.179, 10.134, 6.001], [10.095, 7.756, 11.187], [0.671, 2.4, 7.679], [6.048, 7.882, 11.793], [3.73, 6.478, 6.53], [7.495, 7.1, 5.504], [5.062, 1.07, 9.497], [7.357, 3.101, 6.144], [4.709, 6.057, 19.894], [10.121, 3.755, 17.774], [7.149, 7.818, 23.104], [0.824, 4.07, 19.441], [9.935, 2.524, 19.901], [8.297, 2.568, 23.532], [4.688, 0.881, 17.909], [8.623, 4.319, 21.719], [7.925, 4.077, 18.904], [5.904, 1.296, 14.639], [3.046, 6.064, 23.53], [0.649, 4.315, 21.527], [0.61, 9.567, 23.485], [0.846, 0.903, 19.346], [5.847, 2.833, 15.895], [8.298, 9.566, 23.533], [6.031, 4.548, 19.406], [5.897, 4.32, 21.52], [1.978, 5.74, 16.535], [3.529, 2.68, 18.166], [0.598, 7.964, 19.326], [7.149, 4.318, 23.106], [3.052, 9.571, 23.529], [5.856, 9.569, 23.474], [4.488, 9.57, 21.999], [7.243, 7.984, 14.07], [9.74, 9.568, 22.01], [3.051, 2.568, 23.528], [9.439, 7.928, 18.168], [3.368, 4.318, 21.712], [3.849, 2.57, 16.108], [1.784, 9.615, 19.317], [7.536, 1.305, 18.592], [3.373, 7.819, 21.719], [5.372, 3.806, 17.699], [4.488, 2.57, 21.999], [7.152, 0.817, 23.106], [0.607, 2.57, 23.487], [9.74, 2.569, 22.011], [1.902, 4.317, 23.109], [5.839, 0.646, 19.445], [9.882, 9.728, 19.863], [8.621, 7.821, 21.714], [5.852, 6.069, 23.476], [1.902, 7.818, 23.11], [5.899, 7.817, 21.518], [0.651, 7.821, 21.526], [4.911, 2.615, 19.873], [3.372, 0.821, 21.712], [10.251, 5.953, 19.693], [4.601, 9.531, 19.911], [1.906, 0.818, 23.111], [2.057, 1.297, 17.688], [5.706, 7.803, 19.329], [1.808, 7.324, 17.916], [8.031, 3.047, 16.436], [2.065, 2.515, 19.812], [0.604, 6.072, 23.478], [2.372, 9.93, 15.792], [8.294, 6.071, 23.529], [4.485, 6.068, 22.001], [9.934, 3.936, 15.533], [5.856, 2.571, 23.473], [7.021, 9.411, 19.209], [10.196, 5.827, 16.533], [8.85, 5.926, 18.006], [7.63, 6.676, 16.37], [8.624, 0.818, 21.72], [0.65, 0.817, 21.53], [5.899, 0.817, 21.52], [8.638, 9.896, 18.18], [9.736, 6.071, 22.005], [10.129, 2.166, 14.538], [5.791, 4.291, 14.597], [8.4, 7.985, 15.455], [3.535, 3.579, 12.726], [2.114, 8.868, 13.933], [2.349, 4.464, 18.198], [1.28, 2.336, 12.596], [4.639, 9.181, 14.512], [4.967, 10.679, 13.683], [4.937, 4.522, 13.091], [1.367, 3.882, 15.715], [1.939, 1.557, 15.433], [5.016, 8.115, 17.524], [9.867, 1.024, 17.839], [7.137, 1.648, 10.885], [8.738, 2.593, 18.138], [3.26, 9.549, 17.669], [5.377, 7.212, 15.524], [8.186, 9.475, 16.296], [3.794, 5.969, 16.062], [7.09, 6.37, 19.033], [3.402, 8.477, 12.259]]}, "run_times": ["melt and quench of 2 cells with the learned potential PET-MAD, 64 runs (166 atoms): 2,104 to 4,694 s each on 4 vCPUs (AMD EPYC, Intel Xeon).", "r²SCAN relaxation in VASP, 128 runs (166 atoms): 551 to 18,823 s each on 16 vCPUs (AMD EPYC, Intel Xeon).", "HSE06 single point in VASP, 4 runs (166 atoms): 1,430 to 2,333 s each on 16 vCPUs (AMD EPYC, Intel Xeon)."]}